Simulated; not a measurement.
{"formula": "NiSe", "space_group": "R3m", "property": "orbital make-up of the electronic states", "method": {"name": "r²SCAN, with Löwdin's projections of the states", "program": "our DFT code", "known_error": "In our tests on 61 crystals, our DFT code and VASP agreed within 0.05 eV on a centre and 1 point on a share nine times in ten, but another choice of orbitals often changes a share by 10 to 60% of itself, and typically moves a centre by 0.1 eV, or by 0.3 for an early metal's d and 0.7 for a metal's p."}, "notes": ["Our DFT code projects the states on free atoms' orbitals, made orthogonal by Löwdin's method, and our own script averages over energy, so counts and shares are approximate.", "A shell's centre is the mean energy of the middle 80% of its filled states, over all its element's atoms, and its marks are the means around their 10% and 90% points. Its count includes its share of the bonds, so a formally empty shell has one too.", "Energies are from the Fermi level, and states are counted down to −12 eV, or −17 for Se 4p. A shell may have gaps between its marks, so its centre is a mean and needn't be a level. Weight in a distant band can pull a mark far out, and the centre too.", "Densities of states are of both spins, and are converged to about 5%, except beside narrow peaks and in dips. Those at the Fermi level are averaged over about 0.1 eV, so beside a steep edge they take in its tail.", "The rest of the states lies in shells that aren't named, such as most elements' outer s, or in no orbital, as between the atoms. Most metals' empty p shells aren't projected on, so their neighbours' counts and shares take in part of that weight.", "These states are calculated without spin–orbit coupling, which would split Se 4p.", "The remaining notes are on the crystal's structure and ground state.", "A real form can lie above another if it is made at high pressure or temperature. DFT can also misrank two forms, as r²SCAN puts rutile above anatase, and hcp Co above bcc.", "Without a U, r²SCAN can turn an insulating sulfide or selenide with moments into a metal, as r²SCAN did GaV₄S₈ in our tests, though most such metals had no gap in HSE06 either."], "caution": "The crystal's structure or ground state is in some doubt; see the notes after the results.", "values": {"filled_shells": {"Ni 3d": {"electrons_per_atom": 8.7, "centre_eV": -2.37, "lower_mark_eV": -4.4, "upper_mark_eV": -1.1}, "Se 4p": {"electrons_per_atom": 4.5, "centre_eV": -4.43, "lower_mark_eV": -6.7, "upper_mark_eV": -1.3}}, "states_at_the_fermi_level_per_eV_per_atom": 0.37, "mean_states_per_eV_per_atom_in_ranges_from_the_fermi_level": {"−1.5 to 0 eV": 0.67, "−0.3 to 0 eV": 0.31, "0 to 0.3 eV": 0.55, "0 to 1.5 eV": 0.64}, "shares_at_the_fermi_level_percent": {"Ni 3d": 55, "Se 4p": 38, "the rest": 7}, "states_at_the_fermi_level_per_eV_per_atom_of_its_element": {"Ni 3d": 0.4, "Se 4p": 0.28}}, "structure": {"cell": {"a": 9.99, "c": 3.344}, "sites": [["Ni", "9b", 0.0849, 0.9151, 0], ["Se", "9b", 0.2204, 0.7796, 0.1456]], "relaxed_in": "r²SCAN", "starting_structure": "a calculated one from the Materials Project"}, "ground_state": {"method": "r²SCAN", "program": "our DFT code", "energy_above_hull_meV_per_atom": 12, "magnetic_order": "antiferromagnetic"}, "notes_on_the_results": {"notes": ["Within 1.5 eV of the Fermi level the density of states, per eV and atom and averaged over about 0.1 eV, is highest (1.50) at the lower end of that range. Within 1.5 eV of the Fermi level it is lowest (0.30) at −0.15 eV.", "The remaining notes are on the crystal's structure and ground state.", "The crystal lies 12 meV per atom above another structure of this formula, a measured one (COD 1538817) in space group P6_3/mmc.", "DFT often gives a metal weak moments that the real one lacks, so this one's may not be real."]}, "run_times": {"this_property": ["Our DFT code, r²SCAN single point with density of states (12 atoms, 7×7×7 k-mesh, 13×13×13 k-mesh for the density of states, spin-polarised): 76 s on 16 vCPUs (AMD EPYC)."]}}